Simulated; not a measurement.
{"formula": "BaLa2O4", "space_group": "Pnma", "property": "pair of antisites", "of": {"defect": "Ba and La on each other's sites", "charge": 0}, "method": {"name": "r²SCAN supercell, relaxed in a fixed cell", "program": "dft", "known_error": "It wasn't checked against measurement; in seven tests a larger cell changed it by up to 0.34 eV, and may change it by more where the two atoms aren't neighbours or leave their sites."}, "notes": ["Two nearby atoms of unlike elements, from among Ba and La, were exchanged in a supercell of 84 atoms that repeats every 10.7 Å, and all atoms were relaxed in the fixed cell.", "Only the neutral defect was calculated, though in a crystal with a gap a charged one may cost less.", "An element's sites are numbered in the order in which the structure lists them.", "The remaining notes are on the crystal's structure and ground state.", "The gap in r²SCAN is typically 20 to 30% too narrow, by our tests."], "caution": "The crystal's structure or ground state is in some doubt; see the notes after the results.", "values": {"energy_to_exchange_two_nearby_atoms_eV": 1.07}, "structure": {"cell": {"a": 10.715, "b": 3.703, "c": 12.652}, "sites": [["Ba", "4c", 0.2508, 0.25, 0.1456], ["La", "4c", 0.0733, 0.25, 0.8851], ["La", "4c", 0.0844, 0.25, 0.3886], ["O", "4c", 0.0685, 0.25, 0.5777], ["O", "4c", 0.2853, 0.25, 0.8219], ["O", "4c", 0.3726, 0.25, 0.5163], ["O", "4c", 0.4913, 0.25, 0.2837]], "relaxed_in": "r²SCAN", "starting_structure": "a calculated one from the Materials Project"}, "ground_state": {"method": "r²SCAN", "program": "dft", "energy_above_hull_meV_per_atom": 0, "magnetic_order": "none"}, "notes_on_the_results": {"notes": ["The cheapest pair is Ba–La2 (3.55 Å), whose exchange takes 1.07 eV.", "The mean distance to the atoms that were nearest to each site goes from 2.89 to 2.75 Å with La on Ba's site and from 2.46 to 2.67 Å with Ba on La2's site. The distances that shorten by 0.4 Å or more, to under 3.6 Å, are 1 La–O from 2.92 to 2.40 Å and 2 O–O from 3.46 to 3.06 Å.", "The crystal's gap in r²SCAN is 3.59 eV, and the swap leaves no level deep in it, and no free electrons or holes.", "A learned potential (PET-OMat) gave DFT its first guesses, and found no other low minimum by pushing the atoms around this pair, leaving aside any in which it goes back. Also relaxed: Ba–La2 (3.60 Å) from a pushed guess, 0.07 eV higher; Ba–La2 (3.60 Å) from its first guess, 0.10 eV higher; Ba–La1 (3.95 Å), 0.18 eV higher; Ba–La1 (4.02 Å), 0.30 eV higher; Ba–La1 (3.81 Å), 0.33 eV higher.", "The remaining notes are on the crystal's structure and ground state.", "Learned potentials relaxed some other structures of this formula and put them higher, and DFT didn't calculate them, so one may still be lower."]}, "run_times": {"this_property": ["The learned potential PET-OMat, relaxations of a supercell with an antisite pair (84 atoms, 5 defect positions): 67 s on 16 vCPUs (AMD EPYC).", "r²SCAN relaxation in a fixed cell, 7 runs (84 atoms, 4 k-points): from 2.7 min (4 steps) to 4.6 min (6 steps) on 16 vCPUs, summing to 24 min.", "r²SCAN single point, 16 runs: from 17 s (28 atoms, 81 k-points) to 3.0 min (84 atoms, 3×3×3 k-mesh) on 16 vCPUs, summing to 34 min.", "r²SCAN single point (28 atoms, 12 k-points): 23 s on 4 vCPUs (AMD EPYC).", "Together these used 16 vCPU-hours.", "Its runs, timed or not, include those on the perfect crystal."]}}